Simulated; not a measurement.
{"material": "amorphous SiO₂/largely crystalline HfO₂ with an oxide layer of 50% Sc and 50% Y", "family": "dipole layers between amorphous silica and largely crystalline hafnia", "design": {"dopant": "Y", "codopant": "Sc", "share": 50}, "added_cations_1e14_per_cm2": {"Sc": 3.63, "Y": 3.63}, "method": "Learned potentials made this structure. NEP89 quenched the two films, and PET-MAD relaxed them, and then, with every mass set to 25 u, melted the middle of the stack at 5000 K, held it at 3200 K for 4.5 ps, cooled it to 1400 K in 9 ps and then to 100 K, and relaxed it. r²SCAN at 500 eV (PAW, Γ point, dipole correction) then relaxed it for up to 12 steps, towards 0.12 eV/Å. Atoms tagged 0 stayed where the potentials put them, and those tagged 2 moved as one body. The undoped stacks' and crystalline oxides' values were calculated beforehand in the DFT code, with the same PAW files. A threshold shift is the vacuum step of a blank, which is the same stack with a layer of HfO₂, less this stack's.", "check_against_measurements": "This method missed its check: for six elements, differences between mean shifts were 0.32 V off, where 0.25 was allowed and predicting no change gives 0.44. That supports a large change's direction, and not its size. The other quantities are unchecked. Measured with Sc alone, in other stacks: −0.05 V for a whole film of its oxide, with fixed charge taken out (Adachi et al., ECS Transactions 11(4), 157, 2007). Measured with Y alone, in other stacks: −0.14 V for 0.1 nm of its oxide, and −0.22 V for 0.7 nm (Zheng et al., IEEE Transactions on Electron Devices, 2022).", "limits": "There is no silicon channel, gate metal or fixed charge, and the layer was put at the interface by hand. The potentials have no explicit long-range electrostatics. PET-MAD's energies favour large dipoles more than r²SCAN's do, so it probably exaggerates differences between layers. The slab's free faces can set its gap. The melt's height is fixed by an assumed volume for each oxide, which the added thickness mostly repeats.", "note": "This is one small glass. Its step scatters from glass to glass by 0.6 to 1.2 V, depending on the layer, so only the mean of many is a prediction. A state's shares are as the DFT code divides it among the atoms, and another division would give other shares.", "zero_of_the_shifts": "The blank only adds HfO₂ to HfO₂, which should shift nothing, yet its vacuum step lies 0.26 ± 0.05 V from that of the stack with no layer, for an unknown cause. So the zero of these shifts is unsure by about that much, and those from the blank were mostly more negative than the measured ones.", "threshold_shift_of_all_cells_V": {"mean": -0.287, "standard_error": 0.081, "cells": 128, "mean_from_the_stack_with_no_layer": -0.023}, "r2SCAN": {"vacuum_step_hafnia_less_silica_eV": -2.065, "slab_gap_eV": 4.114, "highest_filled_state_shares": {"O": 0.96, "Si": 0.03, "Hf": 0.0, "Y": 0.01, "Sc": 0.0}, "lowest_empty_state_shares": {"O": 0.4, "Si": 0.0, "Hf": 0.6, "Y": 0.0, "Sc": 0.0}, "threshold_shift_V": 0.521, "largest_force_left_eV_per_angstrom": 0.103, "dopants": {"Sc": {"effective_coordination_number": 4.14, "oxygen_bond_angstrom": 2.042, "share_of_its_oxygens_on_Si": 0.6, "share_of_its_oxygens_on_Hf": 0.47}, "Y": {"effective_coordination_number": 5.13, "oxygen_bond_angstrom": 2.238, "share_of_its_oxygens_on_Si": 0.26, "share_of_its_oxygens_on_Hf": 0.68}}, "Si_O_Si_bridges": 41, "oxygens_on_one_Si": 14, "O_O_bonds": 0}, "structure_from_the_learned_potentials": {"cell_angstrom": [10.5, 10.5, 29.0], "elements": "O Si Si Si O O O Si O O O O O O O Si O O Si Si O O Si O O Si O O Si O Si O Si O Si O O O Si O O O O O Si Si O O O Si O O O O Si O O Si O O O O O Si O Si O Si Si Si O O O O O Hf O Hf O O Hf Hf Hf Hf Hf O O O Hf O O O O Hf O Hf O O O O O O O O O O O O O Hf O Hf Hf O Hf Hf O O O O Hf Hf O O O Hf O O Hf O Hf Hf Hf O O O Hf O O O O Hf O O O Y O Sc O O Y O Y O O Y O O O Sc Sc Sc O O", "tags": "11101010011010101100010010001110100001111110111101101010100001010011101011112111111121212122222122121222122212212221111121112221112222112212212111111111111111111111", "positions_angstrom": [[9.677, 10.162, 11.259], [5.819, 9.873, 9.939], [2.972, 8.643, 10.645], [6.634, 8.382, 7.444], [6.461, 3.307, 15.105], [3.826, 2.789, 8.759], [2.594, 1.153, 13.682], [9.465, 2.589, 8.212], [0.504, 2.255, 7.748], [0.214, 9.844, 15.443], [1.934, 8.438, 9.404], [0.215, 10.23, 7.706], [6.601, 9.96, 11.344], [9.564, 5.928, 6.025], [4.667, 10.299, 13.07], [0.152, 10.073, 6.07], [0.16, 2.026, 12.098], [5.534, 3.381, 10.749], [8.408, 1.641, 5.775], [4.251, 2.934, 7.22], [5.741, 6.997, 7.446], [2.516, 9.789, 11.703], [5.97, 5.375, 7.367], [7.142, 5.053, 6.303], [6.462, 5.966, 11.273], [5.689, 0.572, 6.037], [8.088, 7.968, 6.901], [10.138, 7.206, 8.335], [10.279, 1.152, 10.832], [4.439, 9.026, 10.082], [5.687, 4.938, 10.257], [8.391, 1.663, 7.41], [4.614, 2.196, 10.087], [6.766, 9.087, 8.886], [2.854, 0.858, 6.083], [1.548, 0.157, 5.411], [4.211, 0.313, 5.367], [1.138, 0.861, 9.924], [0.759, 7.277, 9.494], [7.104, 0.098, 13.882], [4.19, 5.501, 10.024], [0.008, 8.359, 13.2], [2.495, 4.648, 11.944], [4.683, 4.481, 6.92], [9.716, 8.616, 11.832], [7.108, 6.923, 12.456], [8.209, 7.976, 11.943], [9.348, 2.058, 9.771], [3.076, 2.492, 6.158], [6.854, 8.902, 16.784], [1.579, 5.888, 9.73], [6.43, 4.784, 8.803], [10.402, 7.612, 10.785], [9.149, 4.119, 7.816], [10.31, 0.622, 16.25], [2.651, 0.53, 7.693], [5.96, 8.054, 13.082], [9.586, 7.378, 6.802], [9.504, 0.503, 5.377], [8.792, 3.213, 5.376], [6.974, 1.133, 5.187], [3.662, 1.668, 11.323], [6.045, 9.573, 6.532], [3.342, 0.484, 12.412], [5.433, 1.809, 7.074], [8.686, 4.574, 6.322], [5.468, 0.911, 9.588], [6.192, 9.75, 12.878], [2.79, 5.738, 10.836], [1.196, 0.878, 8.327], [4.738, 6.16, 15.997], [10.424, 8.464, 5.904], [6.894, 2.55, 18.052], [1.178, 1.558, 16.303], [8.456, 2.616, 20.114], [8.689, 6.448, 17.999], [10.188, 1.289, 21.998], [3.409, 3.956, 19.679], [4.903, 4.042, 17.841], [2.87, 3.876, 15.239], [4.71, 4.131, 15.886], [10.068, 3.959, 19.768], [10.123, 9.229, 19.672], [6.643, 9.239, 19.787], [6.688, 5.068, 23.387], [1.449, 2.879, 20.165], [4.939, 9.02, 23.751], [4.97, 2.682, 20.126], [4.939, 7.652, 22.281], [5.004, 10.431, 19.683], [3.183, 3.818, 21.801], [6.687, 6.536, 21.992], [10.191, 3.818, 21.804], [10.187, 5.067, 23.39], [3.185, 1.289, 21.996], [8.486, 1.448, 18.339], [4.934, 3.771, 23.751], [1.44, 9.017, 23.753], [4.898, 7.889, 20.173], [10.186, 6.537, 21.996], [2.971, 0.158, 17.873], [1.439, 3.77, 23.763], [1.436, 0.96, 23.813], [8.437, 0.963, 23.812], [4.715, 1.413, 15.941], [8.434, 6.215, 23.81], [6.694, 3.816, 21.804], [4.938, 0.961, 23.805], [1.278, 6.598, 16.177], [4.938, 2.402, 22.28], [6.695, 9.065, 21.798], [1.432, 1.438, 18.527], [1.437, 7.652, 22.278], [1.436, 6.214, 23.81], [8.438, 7.654, 22.279], [1.538, 6.983, 18.15], [7.078, 10.49, 17.277], [2.932, 5.574, 18.586], [10.221, 7.941, 18.166], [1.466, 7.933, 20.09], [10.187, 10.314, 23.384], [3.222, 9.341, 19.624], [1.39, 10.463, 19.913], [10.221, 0.165, 17.894], [3.189, 6.538, 21.996], [6.69, 10.317, 23.383], [10.19, 9.066, 21.797], [8.35, 10.446, 19.691], [6.639, 4.115, 19.488], [8.396, 7.943, 20.077], [1.437, 2.405, 22.287], [8.439, 2.406, 22.285], [3.186, 10.313, 23.382], [8.442, 3.772, 23.762], [8.459, 5.137, 19.693], [0.007, 3.958, 14.494], [3.186, 5.066, 23.388], [6.691, 1.288, 21.993], [5.743, 9.034, 15.637], [4.939, 6.214, 23.813], [8.441, 9.02, 23.754], [4.848, 6.534, 18.438], [3.187, 9.065, 21.796], [5.023, 5.266, 20.054], [9.121, 5.134, 16.609], [8.391, 4.412, 14.76], [0.333, 5.374, 18.581], [4.554, 7.796, 14.816], [3.002, 7.249, 11.5], [7.568, 5.985, 13.646], [4.84, 1.53, 18.155], [8.098, 7.926, 16.623], [0.909, 4.3, 16.374], [2.905, 8.911, 14.996], [8.912, 1.45, 16.081], [1.595, 3.178, 13.189], [6.737, 5.79, 18.156], [6.08, 8.286, 18.093], [2.876, 2.738, 18.132], [2.955, 0.409, 15.606], [0.976, 8.183, 14.834], [6.73, 1.251, 15.423], [3.306, 8.03, 18.09], [10.207, 2.706, 18.182]]}, "structure_after_r2SCAN": {"cell_angstrom": [10.5, 10.5, 29.0], "elements": "O Si Si Si O O O Si O O O O O O O Si O O Si Si O O Si O O Si O O Si O Si O Si O Si O O O Si O O O O O Si Si O O O Si O O O O Si O O Si O O O O O Si O Si O Si Si Si O O O O O Hf O Hf O O Hf Hf Hf Hf Hf O O O Hf O O O O Hf O Hf O O O O O O O O O O O O O Hf O Hf Hf O Hf Hf O O O O Hf Hf O O O Hf O O Hf O Hf Hf Hf O O O Hf O O O O Hf O O O Y O Sc O O Y O Y O O Y O O O Sc Sc Sc O O", "tags": "11101010011010101100010010001110100001111110111101101010100001010011101011112111111121212122222122121222122212212221111121112221112222112212212111111111111111111111", "positions_angstrom": [[9.586, 10.207, 11.227], [5.827, 9.911, 9.911], [2.972, 8.663, 10.595], [6.634, 8.382, 7.444], [6.304, 3.417, 14.944], [3.826, 2.789, 8.759], [2.516, 1.199, 13.589], [9.465, 2.589, 8.212], [0.504, 2.255, 7.748], [0.084, 9.972, 15.321], [1.973, 8.425, 9.332], [0.215, 10.23, 7.706], [6.573, 10.028, 11.33], [9.564, 5.928, 6.025], [4.581, 10.293, 13.028], [0.152, 10.073, 6.07], [0.111, 2.05, 12.073], [5.51, 3.396, 10.758], [8.408, 1.641, 5.775], [4.251, 2.934, 7.22], [5.741, 6.997, 7.446], [2.454, 9.786, 11.654], [5.97, 5.375, 7.367], [7.142, 5.053, 6.303], [6.349, 5.994, 11.24], [5.689, 0.572, 6.037], [8.088, 7.968, 6.901], [10.138, 7.206, 8.335], [10.236, 1.171, 10.812], [4.431, 9.097, 10.058], [5.637, 4.94, 10.224], [8.391, 1.663, 7.41], [4.624, 2.2, 10.066], [6.766, 9.087, 8.886], [2.854, 0.858, 6.083], [1.548, 0.157, 5.411], [4.211, 0.313, 5.367], [1.101, 0.858, 9.921], [0.768, 7.305, 9.469], [7.021, 0.156, 13.85], [4.138, 5.472, 9.944], [-0.243, 8.363, 13.181], [2.509, 4.707, 11.951], [4.683, 4.481, 6.92], [9.611, 8.654, 11.747], [7.038, 6.971, 12.364], [8.122, 7.964, 11.719], [9.322, 2.087, 9.765], [3.076, 2.492, 6.158], [6.639, 9.028, 16.614], [1.546, 5.902, 9.739], [6.43, 4.784, 8.803], [10.465, 7.715, 10.77], [9.149, 4.119, 7.816], [10.136, 0.756, 16.095], [2.651, 0.53, 7.693], [5.923, 8.105, 13.01], [9.586, 7.378, 6.802], [9.504, 0.503, 5.377], [8.792, 3.213, 5.376], [6.974, 1.133, 5.187], [3.649, 1.65, 11.262], [6.045, 9.573, 6.532], [3.273, 0.494, 12.348], [5.433, 1.809, 7.074], [8.686, 4.574, 6.322], [5.514, 0.952, 9.548], [6.126, 9.796, 12.846], [2.783, 5.76, 10.804], [1.196, 0.878, 8.327], [4.546, 6.278, 15.845], [10.424, 8.464, 5.904], [6.711, 2.678, 17.865], [1.006, 1.689, 16.16], [8.265, 2.75, 19.944], [8.501, 6.565, 17.798], [9.992, 1.44, 21.824], [3.22, 4.09, 19.512], [4.725, 4.166, 17.68], [2.729, 3.963, 15.127], [4.57, 4.237, 15.73], [9.871, 4.091, 19.596], [9.926, 9.357, 19.49], [6.458, 9.364, 19.608], [6.492, 5.219, 23.212], [1.251, 3.014, 19.996], [4.743, 9.171, 23.576], [4.786, 2.824, 19.959], [4.743, 7.803, 22.106], [4.819, 10.558, 19.527], [2.987, 3.968, 21.626], [6.491, 6.686, 21.818], [9.995, 3.968, 21.629], [9.991, 5.217, 23.215], [2.989, 1.439, 21.821], [8.302, 1.586, 18.178], [4.739, 3.922, 23.577], [1.244, 9.167, 23.578], [4.703, 8.023, 20.002], [9.99, 6.687, 21.822], [2.79, 0.272, 17.723], [1.244, 3.921, 23.589], [1.241, 1.11, 23.639], [8.241, 1.114, 23.638], [4.54, 1.54, 15.806], [8.238, 6.365, 23.636], [6.498, 3.966, 21.629], [4.742, 1.112, 23.631], [1.109, 6.688, 16.048], [4.742, 2.553, 22.105], [6.499, 9.216, 21.623], [1.246, 1.567, 18.376], [1.241, 7.802, 22.103], [1.24, 6.364, 23.636], [8.242, 7.804, 22.104], [1.352, 7.104, 18.006], [6.869, 10.609, 17.123], [2.742, 5.687, 18.402], [10.03, 8.066, 17.991], [1.268, 8.064, 19.924], [9.992, 10.464, 23.209], [3.045, 9.465, 19.454], [1.193, 10.595, 19.754], [10.03, 0.293, 17.735], [2.993, 6.688, 21.822], [6.494, 10.468, 23.208], [9.994, 9.217, 21.622], [8.157, 10.578, 19.519], [6.442, 4.257, 19.301], [8.2, 8.079, 19.906], [1.241, 2.555, 22.112], [8.244, 2.557, 22.11], [2.991, 10.464, 23.208], [8.247, 3.922, 23.587], [8.265, 5.268, 19.495], [-0.082, 4.04, 14.377], [2.99, 5.216, 23.213], [6.495, 1.438, 21.818], [5.511, 9.142, 15.484], [4.743, 6.364, 23.639], [8.245, 9.171, 23.579], [4.655, 6.655, 18.241], [2.991, 9.216, 21.621], [4.834, 5.402, 19.87], [8.951, 5.238, 16.437], [8.298, 4.422, 14.591], [0.15, 5.502, 18.432], [4.358, 7.887, 14.634], [3.046, 7.272, 11.454], [7.517, 6.057, 13.563], [4.661, 1.652, 18.008], [7.889, 8.059, 16.46], [0.775, 4.413, 16.256], [2.722, 8.99, 14.873], [8.737, 1.59, 15.931], [1.524, 3.238, 13.139], [6.545, 5.917, 17.963], [5.868, 8.413, 17.921], [2.709, 2.843, 17.989], [2.784, 0.465, 15.508], [0.798, 8.266, 14.753], [6.541, 1.384, 15.304], [3.109, 8.158, 17.926], [10.024, 2.837, 18.018]]}, "run_times": ["melt and quench of 2 cells with the learned potential PET-MAD, 64 runs (164 atoms): 2,066 to 5,312 s each on 4 vCPUs (AMD EPYC, Intel Xeon).", "r²SCAN relaxation, 128 runs (164 atoms): 88 to 698 s each on 16 vCPUs (AMD EPYC, Intel Xeon).", "HSE06 single point, 4 runs (164 atoms): 453 to 908 s each on 16 vCPUs (AMD EPYC, Intel Xeon)."]}